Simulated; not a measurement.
{"formula": "Zn4MnSe5", "space_group": "R3m", "property": "band gap", "method": {"name": "HSE06, without phonons or spin–orbit coupling", "program": "dft", "known_error": "In our tests on eight chalcogenides of divalent manganese, HSE06 missed the measured gap by 0.3 eV on average, and was about 1 eV too narrow in the one oxide."}, "notes": ["Whether the gap is direct is judged in the zone of the magnetic cell, which is 4 times as large as the crystal's primitive cell and folds its bands.", "The remaining notes are on the crystal's structure and ground state.", "r²SCAN can choose the wrong magnetic order, or give one to a crystal that really has none."], "caution": "The crystal's structure or ground state is in some doubt; see the notes after the results.", "structure": {"cell": {"a": 4.022, "c": 49.624}, "sites": [["Zn", "3a", 0, 0, 0], ["Zn", "3a", 0, 0, 0.1972], ["Zn", "3a", 0, 0, 0.399], ["Zn", "3a", 0, 0, 0.7981], ["Mn", "3a", 0, 0, 0.5983], ["Se", "3a", 0, 0, 0.1477], ["Se", "3a", 0, 0, 0.3496], ["Se", "3a", 0, 0, 0.5471], ["Se", "3a", 0, 0, 0.7487], ["Se", "3a", 0, 0, 0.9505]], "relaxed_in": "r²SCAN", "starting_structure": "a calculated one from the Alexandria database"}, "values": {"band_gap_eV": 2.49, "gap_type": "direct", "least_direct_gap_eV": 2.49}, "ground_state": {"method": "r²SCAN", "program": "dft", "energy_above_hull_meV_per_atom": 6, "band_gap_eV": 1.86, "magnetic_order": "antiferromagnetic"}, "notes_on_the_results": {"notes": ["The remaining notes are on the crystal's structure and ground state.", "A non-collinear magnetic order, of which none was calculated, is likely to be lower.", "In its magnetic order, a distortion shifts atoms by up to 0.02 Å, which is averaged out in the structure that is given."]}, "run_times": {"this_property": ["HSE06 single point with band energies (40 atoms, 9 k-points, bands at 2 k-points, spin-polarised): 3.1 min on 32 vCPUs (AMD EPYC)."]}}